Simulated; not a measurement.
{"formula": "CuAl", "space_group": "P2_1/m", "property": "surface energy and work function", "of": {"face": "(0 0 1)", "terminations": ["half a plane of Al, with Al at 0.82 Å and Cu at 1.65 Å beneath it as cut", "half a plane of Al, with Cu at 0.96 Å beneath it as cut"]}, "method": {"name": "r²SCAN on a slab", "program": "dft", "known_error": "In our r²SCAN tests, work functions were 0.2 eV too low on average and up to 0.7 (37 faces of 16 crystals), and five elements' mean surface energies within 21% of measurement; compounds' are untested."}, "notes": ["The surface stress is rough: in our test on one face of a metal, it went from 0.8 to 1.9 N/m with the mesh and the thickness.", "The cut leaves half of one plane on each side, and a face that ends in a whole plane can have very different values.", "The cut breaks 34.5 Cu–Al (2.47 to 2.59 Å), 11.5 Al–Al (2.72 to 2.95 Å) and 5.8 Cu–Cu (2.68 Å) bonds per nm², for the two new faces together.", "The slab's two sides differ, so its energy and stress are their means, and any pair of numbers is in the order of the terminations.", "The slab is bare and stoichiometric. A learned potential (PET-OMat) chose its cut and starting positions, from which r²SCAN relaxed it, with its middle held. A reconstruction may have been missed, and no other thickness was tried."], "caution": "The crystal's structure or ground state is in some doubt; see the notes after the results.", "structure": {"cell": {"a": 6.059, "b": 2.87, "c": 6.268, "beta": 96.06}, "sites": [["Cu", "2e", 0.1726, 0.25, 0.0291], ["Cu", "2e", 0.3191, 0.25, 0.4486], ["Al", "2e", 0.5101, 0.25, 0.8168], ["Al", "2e", 0.9071, 0.25, 0.3148]], "relaxed_in": "r²SCAN", "starting_structure": "a calculated one from the Alexandria database", "slab": {"atoms": 48, "thickness_A": 18.7, "surface_cell": {"a": 2.87, "b": 12.12, "gamma": 90.0}}}, "values": {"mean_surface_energy_J_per_m2": 1.67, "work_function_eV": [4.45, 4.44], "mean_tensile_surface_stress_averaged_over_directions_N_per_m": 2.3, "outer_atoms_move_out_from_slab_middle_A": [{"Al": 0.05}, {"Al": 0.02}]}, "ground_state": {"method": "r²SCAN", "program": "dft", "energy_above_hull_meV_per_atom": 73, "magnetic_order": "none"}, "notes_on_the_results": {"notes": ["Another cut of this face gives 1.69 J/m², as the mean of its two sides.", "The remaining notes are on the crystal's structure and ground state.", "The crystal lies 73 meV per atom above another structure of this formula, a measured one (COD 9017528) in space group C2/m."]}, "run_times": {"this_property": ["The learned potential PET-OMat, first guess at the structure, which DFT may not use (8 atoms): 11 s on 4 vCPUs (AMD EPYC).", "The learned potential PET-OMat, screening and relaxations of candidate slabs, 3 runs (at most 112 atoms): from 42 s (1 face) to 2.7 min (14 faces) on 16 vCPUs, summing to 5.3 min.", "r²SCAN relaxation in a fixed cell, 4 runs (cell with vacuum): from 26 s (24 atoms, 78 k-points, 4 steps) to 62 s (40 atoms, 36 k-points, 4 steps) on 16 vCPUs, summing to 3.1 min.", "r²SCAN single point, 8 runs: from 9 s (8 atoms, 1,824 k-points) to 81 s (40 atoms, 81 k-points, cell with vacuum) on 16 vCPUs, summing to 5.2 min.", "Together these used 3.7 vCPU-hours.", "These runs were for 4 cuts of its faces together."]}}